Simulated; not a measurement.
{"formula": "SrIrZnSn2", "space_group": "P4/nmm", "property": "relaxed structure and formation energy", "method": {"name": "r²SCAN", "program": "our DFT code", "known_error": "On alloys and other crystals with few anions or none in our tests, it missed measured formation enthalpies by 0.05 eV per atom and volumes by 1.5% on average. Its competing phases and elements may have used any of our builds. Put on one zero, their energies agreed within 0.13 meV per atom in nine of ten, but about one magnetic run in fifty ended in another state."}, "notes": ["A learned potential took the relaxation's first steps, and DFT finished it. No distortion of lower symmetry was looked for, except any that an order of spins or orbitals brings, so the crystal may be unstable against one.", "The values with spin–orbit coupling rest on a further run, with no atom moved. All the others leave it out. In our tests on six compounds, our DFT code and VASP differed by 0.01 eV per atom on average in the coupling's effect on the formation energy.", "The hull is built from a list of measured and predicted phases of these elements, in the same method. Most of those were relaxed by a learned potential and then loosely by DFT, which in a few left the potential's cell as it was.", "In our tests the cohesive energies of 22 transition metals missed by 0.4 eV per atom on average, and a compound carries its elements' errors in proportion.", "The states at the Fermi level are averaged over about 0.1 eV.", "A label such as Sn1 counts that element's sites, in the structure's order.", "The formation energy is relative to fcc Sr (ferromagnetic in r²SCAN, unlike the real metal; the moments lower that metal by about 8 meV per Sr atom), fcc Ir, hcp Zn and grey Sn.", "Our list of phases has no other structure of this formula, so none was compared.", "r²SCAN puts grey tin, the reference for Sn, about 0.1 eV per atom too far below white tin, the metal (against the real difference in Mehl et al., arXiv:2010.07168). So a metal's formation energy can be about 0.1 eV too high for each Sn atom, as our fit to measured intermetallics also finds, with a wide scatter. That changes its energy above the hull only where elemental Sn is a competing phase."], "values": {"formation_energy_eV_per_atom": -0.495, "energy_above_hull_meV_per_atom": 33, "cohesive_energy_eV_per_atom": 3.88, "band_gap_eV": 0.0, "states_at_fermi_level_per_eV_per_atom": 0.42, "unenhanced_sommerfeld_coefficient_mJ_per_K2_per_mol_of_atoms": 0.98, "density_g_per_cm3": 8.28, "volume_Å3_per_atom": 23.36, "magnetic_order": "none", "formation_energy_with_spin_orbit_eV_per_atom": -0.485, "band_gap_with_spin_orbit_eV": 0.0, "states_at_fermi_level_with_spin_orbit_per_eV_per_atom": 0.41, "dimensions_of_bonding": 3, "is_polar": false, "nearest_neighbours_Å": {"Ir–Sn": 2.61, "Zn–Sn": 2.78, "Sr–Sn": 3.47}, "neighbours": {"Sr": "8 Sn (4 at 3.47 and 4 at 3.58 Å), 4 Ir at 3.53 Å and 4 Zn at 3.62 Å", "Ir": "5 Sn (1 at 2.61 and 4 at 2.66 Å) and 4 Sr at 3.53 Å", "Zn": "4 Sn at 2.78 Å, 4 Zn at 3.25 Å and 4 Sr at 3.62 Å", "Sn1": "4 Ir at 2.66 Å, 4 Sn at 3.25 Å and 4 Sr at 3.58 Å [distorted cuboctahedron]", "Sn2": "1 Ir at 2.61 Å, 4 Zn at 2.78 Å and 4 Sr at 3.47 Å"}, "lowest_mixture_of_other_formulas": [{"formula": "SrIr2Sn4", "space_group": "Pnma", "share_of_atoms": 0.329, "formation_energy_eV_per_atom": -0.496, "structure_is_from": "Alexandria"}, {"formula": "SrZnSn", "space_group": "P6_3/mmc", "share_of_atoms": 0.282, "formation_energy_eV_per_atom": -0.62, "structure_is_from": "the Materials Project"}, {"formula": "SrIrSn2", "space_group": "Cmcm", "share_of_atoms": 0.235, "formation_energy_eV_per_atom": -0.606, "structure_is_by_analogy": true}, {"formula": "Ir4Zn9", "space_group": "I4/mmm", "share_of_atoms": 0.153, "formation_energy_eV_per_atom": -0.305, "structure_is_from": "our own calculations"}], "energy_above_that_mixture_meV_per_atom": 33}, "structure": {"origin_choice": 2, "cell": {"a": 4.596, "c": 11.061}, "sites": [["Sr", "2c", 0.25, 0.25, 0.2524], ["Ir", "2c", 0.25, 0.25, 0.6219], ["Zn", "2a", 0.75, 0.25, 0], ["Sn", "2b", 0.75, 0.25, 0.5], ["Sn", "2c", 0.25, 0.25, 0.8579]], "relaxed_in": "r²SCAN", "before_relaxation": {"source": "a calculated one from the Open Quantum Materials Database", "space_group": "P4/nmm", "origin_choice": 2, "cell": {"a": 4.628, "c": 11.172}, "sites": [["Sr", "2c", 0.25, 0.25, 0.2536], ["Ir", "2c", 0.25, 0.25, 0.6221], ["Zn", "2a", 0.75, 0.25, 0], ["Sn", "2b", 0.75, 0.25, 0.5], ["Sn", "2c", 0.25, 0.25, 0.8573]]}}, "notes_on_the_results": {"notes": ["No lower state came from starting with parallel or opposed spins."]}, "run_times": {"relaxation_and_ground_state": ["The learned potential PET-MAD, first guess at the structure, which DFT may not use (10 atoms): 17 s on 4 vCPUs (AMD EPYC).", "Our DFT code, r²SCAN single point, 9 runs: from 9 s (10 atoms, 36 k-points, spin-polarised) to 31 s (10 atoms, 128 k-points, spin-polarised, light settings) on 4 vCPUs (AMD EPYC), summing to 2.9 min.", "Our DFT code, r²SCAN single point, 2 runs (20 atoms, 64 k-points, spin-polarised, light settings): 13 to 16 s each on 16 vCPUs (AMD EPYC).", "Our DFT code, r²SCAN relaxation (10 atoms, 192 k-points, 5 steps): 10 s on 16 vCPUs (AMD EPYC).", "Our DFT code, r²SCAN single point with band energies (10 atoms, 196 k-points, bands at 111 k-points): 12 s on 16 vCPUs (AMD EPYC).", "Our DFT code, r²SCAN single point with density of states (10 atoms, 147 k-points, 1,176-point k-mesh for the density of states): 7 s on 16 vCPUs (AMD EPYC).", "Our DFT code, r²SCAN+SOC single point with density of states (10 atoms, 147 k-points, 1,176-point k-mesh for the density of states): 35 s on 16 vCPUs (AMD EPYC).", "Together these used 38 vCPU-minutes."]}}